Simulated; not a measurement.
{"material": "amorphous Al₀.₅Sn₀.₅O₁.₀₇N₀.₄₆ on GaN", "family": "amorphous insulators on GaN and silicon carbide", "design": {"channel": "GaN", "host": "Al", "guest": "Sn", "share": 0.5, "nitrogen": 0.3}, "what": "one periodic stack of amorphous Al₀.₅Sn₀.₅O₁.₀₇N₀.₄₆ and GaN(0001), with two interfaces", "formula": "Al25Ga120Sn25H18N145O59", "method": "Quenched from the melt with the learned potential PET-MAD, and partly relaxed in r²SCAN with the channel's inner planes held. The barriers use this stack's line-up, HSE06 edges for the channel, and dielectric-dependent PBE0 edges for the vibrating glass. The channel is two mirrored halves, whose backs are capped with hydrogen and face each other across a gap.", "check_against_measurements": {"summary": "Barriers for holes were compared with 18 photoemission values from three groups, mostly of simple oxides on GaN. A change of insulator within one group's values was 0.63 eV off, against 1.03 eV for predicting no change, but among the metal oxides alone it was hardly better than predicting no change. Barriers for electrons failed the same check (1.6 eV off, no better than no change), and oxynitrides, the interface's own dipole and the other properties are unchecked.", "properties": {"barrier for holes": {"bar": "missed, with an error in a change of 0.63 eV, where 0.5 was allowed and predicting no change gives 1.03", "least_change_taken_as_resolved": "0.65 eV"}}, "failed": {"barrier for electrons": "an error in a change of 1.63 eV, against a bar of 0.50 and 1.60 for predicting no change"}}, "caveats": ["By our own rule, a cell is partly crystallised if its cations' strongest Bragg peak is over half a perfect crystal's. Glassy ones have 0.15 to 0.4 of it, and some lie between.", "The hybrid's gaps of these glasses can miss those of real films by about 2 eV either way. Silica's is 9.9 eV against a measured 8.9 (Afanas'ev and Stesmans, 2000), and MgO's barriers on GaN are 2.3 eV for holes and 0.1 for electrons, against a measured 1.2 and 2.8 (Supardan and colleagues, 2019)."], "caution": "Some of these results are doubtful; see the notes after them.", "against_photoemission": "This very pair wasn't compared. In the check's Al₂O₃ on GaN, the insulator's conduction edge over the channel's valence edge is 0.13 eV above the median of 3 series of measurements (whose values span 0.8 eV), and the barrier for holes is within 0.1 eV of the median of 2 series of measurements (whose values span 0.8 eV). In the check's Al₀.₆₄Ti₀.₃₆O₁.₆₈ on GaN, the insulator's conduction edge over the channel's valence edge is 1.55 eV above one group's measured value, and the barrier for holes is 0.66 eV above one group's measured value. Nitrogen moves the valence edge, and this design may miss by another amount.", "quench_ps": 13.8, "partly_crystallised": false, "strongest_bragg_peak_of_the_cations": 0.319, "barriers_ev": {"electrons": 0.004, "holes": -0.497}, "r2scan_gap_at_one_k_point_ev": 0.407, "largest_force_left_ev_angstrom": 0.223, "structure_from_learned_potential": {"lattice_angstrom": [[9.567, 5.524, 0.0], [-9.567, 5.524, 0.0], [0.0, 0.0, 47.157]], "sites_fractional": [["Ga", 0.9957, 0.5, 0.5949], ["Ga", 0.1673, 0.8318, 0.5941], ["Ga", 0.9999, 0.9979, 0.597], ["Ga", 0.1633, 0.3342, 0.5942], ["Ga", 0.3369, 0.669, 0.5937], ["Ga", 0.3302, 0.1631, 0.5974], ["Ga", 0.4963, 0.4997, 0.5948], ["Ga", 0.6642, 0.8388, 0.5936], ["Ga", 0.4978, 0.9991, 0.5967], ["Ga", 0.6639, 0.3338, 0.594], ["Ga", 0.8316, 0.6657, 0.5945], ["Ga", 0.8335, 0.1686, 0.5947], ["N", 0.1659, 0.666, 0.581], ["N", 0.3322, 0.9996, 0.5821], ["N", 0.1659, 0.1657, 0.5822], ["N", 0.3319, 0.4996, 0.5806], ["N", 0.4997, 0.8379, 0.5801], ["N", 0.4954, 0.3312, 0.5821], ["N", 0.6646, 0.6687, 0.5817], ["N", 0.8356, 0.002, 0.582], ["N", 0.6638, 0.166, 0.582], ["N", 0.8289, 0.4988, 0.5806], ["N", 0.0001, 0.8321, 0.5817], ["N", 0.9973, 0.3345, 0.5807], ["Ga", 0.1665, 0.6665, 0.5398], ["Ga", 0.3337, 0.0004, 0.5404], ["Ga", 0.1668, 0.1662, 0.5407], ["Ga", 0.3331, 0.4998, 0.5396], ["Ga", 0.4999, 0.8343, 0.5395], ["Ga", 0.4988, 0.3326, 0.5403], ["Ga", 0.6663, 0.6668, 0.5401], ["Ga", 0.8344, 0.0006, 0.5403], ["Ga", 0.666, 0.1661, 0.5403], ["Ga", 0.833, 0.4998, 0.5396], ["Ga", 0.0002, 0.8336, 0.5401], ["Ga", 0.9998, 0.3336, 0.5397], ["N", 0.0, 0.5, 0.5263], ["N", 0.1667, 0.8333, 0.5263], ["N", 0.0, 0.0, 0.5263], ["N", 0.1667, 0.3333, 0.5263], ["N", 0.3333, 0.6667, 0.5263], ["N", 0.3333, 0.1667, 0.5263], ["N", 0.5, 0.5, 0.5263], ["N", 0.6667, 0.8333, 0.5263], ["N", 0.5, 0.0, 0.5263], ["N", 0.6667, 0.3333, 0.5263], ["N", 0.8333, 0.6667, 0.5263], ["N", 0.8333, 0.1667, 0.5263], ["Ga", 0.0, 0.5, 0.4848], ["Ga", 0.1667, 0.8333, 0.4848], ["Ga", 0.0, 0.0, 0.4848], ["Ga", 0.1667, 0.3333, 0.4848], ["Ga", 0.3333, 0.6667, 0.4848], ["Ga", 0.3333, 0.1667, 0.4848], ["Ga", 0.5, 0.5, 0.4848], ["Ga", 0.6667, 0.8333, 0.4848], ["Ga", 0.5, 0.0, 0.4848], ["Ga", 0.6667, 0.3333, 0.4848], ["Ga", 0.8333, 0.6667, 0.4848], ["Ga", 0.8333, 0.1667, 0.4848], ["N", 0.1667, 0.6667, 0.4713], ["N", 0.3333, 1.0, 0.4713], ["N", 0.1667, 0.1667, 0.4713], ["N", 0.3333, 0.5, 0.4713], ["N", 0.5, 0.8333, 0.4713], ["N", 0.5, 0.3333, 0.4713], ["N", 0.6667, 0.6667, 0.4713], ["N", 0.8333, 1.0, 0.4713], ["N", 0.6667, 0.1667, 0.4713], ["N", 0.8333, 0.5, 0.4713], ["N", 0.0, 0.8333, 0.4713], ["N", 1.0, 0.3333, 0.4713], ["Ga", 0.1667, 0.6667, 0.4298], ["Ga", 0.3333, 1.0, 0.4298], ["Ga", 0.1667, 0.1667, 0.4298], ["Ga", 0.3333, 0.5, 0.4298], ["Ga", 0.5, 0.8333, 0.4298], ["Ga", 0.5, 0.3333, 0.4298], ["Ga", 0.6667, 0.6667, 0.4298], ["Ga", 0.8333, 1.0, 0.4298], ["Ga", 0.6667, 0.1667, 0.4298], ["Ga", 0.8333, 0.5, 0.4298], ["Ga", 0.0, 0.8333, 0.4298], ["Ga", 1.0, 0.3333, 0.4298], ["N", 0.0, 0.5, 0.4162], ["N", 0.1667, 0.8333, 0.4162], ["N", 0.0, 0.0, 0.4162], ["N", 0.1667, 0.3333, 0.4162], ["N", 0.3333, 0.6667, 0.4162], ["N", 0.3333, 0.1667, 0.4162], ["N", 0.5, 0.5, 0.4162], ["N", 0.6667, 0.8333, 0.4162], ["N", 0.5, 0.0, 0.4162], ["N", 0.6667, 0.3333, 0.4162], ["N", 0.8333, 0.6667, 0.4162], ["N", 0.8333, 0.1667, 0.4162], ["Ga", 0.0, 0.5, 0.3747], ["Ga", 0.1667, 0.8333, 0.3747], ["Ga", 0.0, 0.0, 0.3747], ["Ga", 0.1667, 0.3333, 0.3747], ["Ga", 0.3333, 0.6667, 0.3747], ["Ga", 0.3333, 0.1667, 0.3747], ["Ga", 0.5, 0.5, 0.3747], ["Ga", 0.6667, 0.8333, 0.3747], ["Ga", 0.5, 0.0, 0.3747], ["Ga", 0.6667, 0.3333, 0.3747], ["Ga", 0.8333, 0.6667, 0.3747], ["Ga", 0.8333, 0.1667, 0.3747], ["N", 0.1667, 0.6667, 0.3611], ["N", 0.3333, 1.0, 0.3611], ["N", 0.1667, 0.1667, 0.3611], ["N", 0.3333, 0.5, 0.3611], ["N", 0.5, 0.8333, 0.3611], ["N", 0.5, 0.3333, 0.3611], ["N", 0.6667, 0.6667, 0.3611], ["N", 0.8333, 1.0, 0.3611], ["N", 0.6667, 0.1667, 0.3611], ["N", 0.8333, 0.5, 0.3611], ["N", 0.0, 0.8333, 0.3611], ["N", 1.0, 0.3333, 0.3611], ["H", 0.3333, 1.0, 0.3395], ["H", 0.1667, 0.1667, 0.3395], ["H", 0.3333, 0.5, 0.3395], ["H", 0.5, 0.8333, 0.3395], ["H", 0.6667, 0.6667, 0.3395], ["H", 0.6667, 0.1667, 0.3395], ["H", 0.8333, 0.5, 0.3395], ["H", 0.0, 0.8333, 0.3395], ["H", 1.0, 0.3333, 0.3395], ["Ga", 0.0063, 0.5021, 0.0002], ["Ga", 0.1671, 0.834, 0.0015], ["Ga", 0.9977, 0.0039, 0.0009], ["Ga", 0.1724, 0.3414, 0.0022], ["Ga", 0.3427, 0.6747, 0.0027], ["Ga", 0.329, 0.162, 0.0001], ["Ga", 0.5156, 0.4951, 0.9994], ["Ga", 0.6651, 0.8315, 0.0002], ["Ga", 0.4983, 0.0048, 0.002], ["Ga", 0.6639, 0.346, 0.9996], ["Ga", 0.8404, 0.6689, 0.9999], ["Ga", 0.831, 0.172, 0.0007], ["N", 0.171, 0.6686, 0.0144], ["N", 0.3305, 0.999, 0.0146], ["N", 0.1672, 0.1706, 0.0133], ["N", 0.3472, 0.5053, 0.0124], ["N", 0.5062, 0.8414, 0.0142], ["N", 0.492, 0.3254, 0.0151], ["N", 0.6723, 0.6668, 0.013], ["N", 0.8276, 0.0015, 0.014], ["N", 0.6646, 0.176, 0.0127], ["N", 0.8392, 0.5025, 0.0128], ["N", 0.0018, 0.8373, 0.014], ["N", 0.0026, 0.3364, 0.0144], ["Ga", 0.1667, 0.6668, 0.0556], ["Ga", 0.3327, 0.0, 0.0557], ["Ga", 0.167, 0.1668, 0.0551], ["Ga", 0.3358, 0.5004, 0.0551], ["Ga", 0.5016, 0.8348, 0.0558], ["Ga", 0.4987, 0.332, 0.0559], ["Ga", 0.6674, 0.6666, 0.0551], ["Ga", 0.8325, 0.0001, 0.0552], ["Ga", 0.6667, 0.1685, 0.0549], ["Ga", 0.8343, 0.5002, 0.055], ["Ga", 0.0001, 0.8339, 0.0553], ["Ga", 0.0, 0.3338, 0.0556], ["N", 0.0, 0.5, 0.0686], ["N", 0.1667, 0.8333, 0.0686], ["N", 0.0, 0.0, 0.0686], ["N", 0.1667, 0.3333, 0.0686], ["N", 0.3333, 0.6667, 0.0686], ["N", 0.3333, 0.1667, 0.0686], ["N", 0.5, 0.5, 0.0686], ["N", 0.6667, 0.8333, 0.0686], ["N", 0.5, 0.0, 0.0686], ["N", 0.6667, 0.3333, 0.0686], ["N", 0.8333, 0.6667, 0.0686], ["N", 0.8333, 0.1667, 0.0686], ["Ga", 0.0, 0.5, 0.1101], ["Ga", 0.1667, 0.8333, 0.1101], ["Ga", 0.0, 0.0, 0.1101], ["Ga", 0.1667, 0.3333, 0.1101], ["Ga", 0.3333, 0.6667, 0.1101], ["Ga", 0.3333, 0.1667, 0.1101], ["Ga", 0.5, 0.5, 0.1101], ["Ga", 0.6667, 0.8333, 0.1101], ["Ga", 0.5, 0.0, 0.1101], ["Ga", 0.6667, 0.3333, 0.1101], ["Ga", 0.8333, 0.6667, 0.1101], ["Ga", 0.8333, 0.1667, 0.1101], ["N", 0.1667, 0.6667, 0.1237], ["N", 0.3333, 1.0, 0.1237], ["N", 0.1667, 0.1667, 0.1237], ["N", 0.3333, 0.5, 0.1237], ["N", 0.5, 0.8333, 0.1237], ["N", 0.5, 0.3333, 0.1237], ["N", 0.6667, 0.6667, 0.1237], ["N", 0.8333, 1.0, 0.1237], ["N", 0.6667, 0.1667, 0.1237], ["N", 0.8333, 0.5, 0.1237], ["N", 0.0, 0.8333, 0.1237], ["N", 1.0, 0.3333, 0.1237], ["Ga", 0.1667, 0.6667, 0.1652], ["Ga", 0.3333, 1.0, 0.1652], ["Ga", 0.1667, 0.1667, 0.1652], ["Ga", 0.3333, 0.5, 0.1652], ["Ga", 0.5, 0.8333, 0.1652], ["Ga", 0.5, 0.3333, 0.1652], ["Ga", 0.6667, 0.6667, 0.1652], ["Ga", 0.8333, 1.0, 0.1652], ["Ga", 0.6667, 0.1667, 0.1652], ["Ga", 0.8333, 0.5, 0.1652], ["Ga", 0.0, 0.8333, 0.1652], ["Ga", 1.0, 0.3333, 0.1652], ["N", 0.0, 0.5, 0.1788], ["N", 0.1667, 0.8333, 0.1788], ["N", 0.0, 0.0, 0.1788], ["N", 0.1667, 0.3333, 0.1788], ["N", 0.3333, 0.6667, 0.1788], ["N", 0.3333, 0.1667, 0.1788], ["N", 0.5, 0.5, 0.1788], ["N", 0.6667, 0.8333, 0.1788], ["N", 0.5, 0.0, 0.1788], ["N", 0.6667, 0.3333, 0.1788], ["N", 0.8333, 0.6667, 0.1788], ["N", 0.8333, 0.1667, 0.1788], ["Ga", 0.0, 0.5, 0.2203], ["Ga", 0.1667, 0.8333, 0.2203], ["Ga", 0.0, 0.0, 0.2203], ["Ga", 0.1667, 0.3333, 0.2203], ["Ga", 0.3333, 0.6667, 0.2203], ["Ga", 0.3333, 0.1667, 0.2203], ["Ga", 0.5, 0.5, 0.2203], ["Ga", 0.6667, 0.8333, 0.2203], ["Ga", 0.5, 0.0, 0.2203], ["Ga", 0.6667, 0.3333, 0.2203], ["Ga", 0.8333, 0.6667, 0.2203], ["Ga", 0.8333, 0.1667, 0.2203], ["N", 0.1667, 0.6667, 0.2339], ["N", 0.3333, 1.0, 0.2339], ["N", 0.1667, 0.1667, 0.2339], ["N", 0.3333, 0.5, 0.2339], ["N", 0.5, 0.8333, 0.2339], ["N", 0.5, 0.3333, 0.2339], ["N", 0.6667, 0.6667, 0.2339], ["N", 0.8333, 1.0, 0.2339], ["N", 0.6667, 0.1667, 0.2339], ["N", 0.8333, 0.5, 0.2339], ["N", 0.0, 0.8333, 0.2339], ["N", 1.0, 0.3333, 0.2339], ["H", 0.3333, 1.0, 0.2555], ["H", 0.1667, 0.1667, 0.2555], ["H", 0.3333, 0.5, 0.2555], ["H", 0.5, 0.8333, 0.2555], ["H", 0.6667, 0.6667, 0.2555], ["H", 0.6667, 0.1667, 0.2555], ["H", 0.8333, 0.5, 0.2555], ["H", 0.0, 0.8333, 0.2555], ["H", 1.0, 0.3333, 0.2555], ["O", 0.0762, 0.357, 0.8268], ["Al", 0.8228, 0.3413, 0.7177], ["O", 0.7672, 0.8657, 0.8453], ["O", 0.5313, 0.7203, 0.6803], ["O", 0.0369, 0.4563, 0.7708], ["N", 0.4065, 0.8055, 0.8404], ["Sn", 0.8319, 0.8401, 0.9436], ["Al", 0.1987, 0.5352, 0.9481], ["Sn", 0.6201, 0.7434, 0.8158], ["N", 0.1715, 0.5348, 0.678], ["Al", 0.965, 0.1656, 0.7166], ["Al", 0.3407, 0.3336, 0.7848], ["Sn", 0.2892, 0.9146, 0.8779], ["O", 0.6418, 0.8369, 0.6334], ["O", 0.6523, 0.9662, 0.9201], ["Sn", 0.8146, 0.6039, 0.8189], ["Al", 0.1817, 0.3023, 0.8447], ["Sn", 0.7239, 0.7098, 0.8769], ["O", 0.5052, 0.6665, 0.7784], ["Sn", 0.6402, 0.3195, 0.7711], ["Al", 0.8929, 0.5735, 0.8848], ["Al", 0.3369, 0.9898, 0.6597], ["Al", 0.2475, 0.6714, 0.7053], ["O", 0.482, 0.1336, 0.6839], ["N", 0.6727, 0.2192, 0.7391], ["Sn", 0.4863, 0.329, 0.659], ["Al", 0.6132, 0.4277, 0.9303], ["O", 0.1816, 0.9541, 0.6845], ["N", 0.4275, 0.7151, 0.8416], ["O", 0.5414, 0.6836, 0.8979], ["O", 0.641, 0.7811, 0.9604], ["O", 0.3225, 0.4212, 0.8686], ["N", 0.1551, 0.335, 0.6345], ["N", 0.8674, 0.8604, 0.9023], ["Sn", 0.9915, 0.1896, 0.9446], ["O", 0.0653, 0.9381, 0.742], ["O", 0.7862, 0.4184, 0.8043], ["Al", 0.921, 0.3865, 0.8324], ["O", 0.8035, 0.7943, 0.6852], ["Sn", 0.0476, 0.0276, 0.8886], ["O", 0.4911, 0.2904, 0.8624], ["O", 0.8021, 0.1916, 0.8261], ["O", 0.9597, 0.047, 0.7884], ["O", 0.2556, 0.1513, 0.7775], ["Al", 0.1569, 0.4957, 0.8001], ["Al", 0.4838, 0.8293, 0.6543], ["O", 0.078, 0.5735, 0.8254], ["Sn", 0.8882, 0.0574, 0.8245], ["Al", 0.3117, 0.972, 0.9425], ["O", 0.6612, 0.4856, 0.6803], ["Sn", 0.3205, 0.5021, 0.6561], ["O", 0.4791, 0.0079, 0.9624], ["Al", 0.8292, 0.4967, 0.6542], ["O", 0.7481, 0.6974, 0.7907], ["O", 0.0494, 0.5459, 0.9603], ["Sn", 0.6547, 0.1276, 0.9386], ["O", 0.2677, 0.9174, 0.8054], ["O", 0.1073, 0.2204, 0.7405], ["O", 0.1766, 0.8207, 0.6372], ["O", 0.6282, 0.4416, 0.9687], ["N", 0.8434, 0.4114, 0.865], ["Sn", 0.6703, 0.8539, 0.7105], ["Sn", 0.4791, 0.7841, 0.9284], ["O", 0.5029, 0.8494, 0.7366], ["O", 0.8317, 0.5044, 0.736], ["O", 0.9, 0.6915, 0.8566], ["N", 0.4948, 0.5022, 0.6364], ["N", 0.9924, 0.5149, 0.6348], ["Al", 0.458, 0.4109, 0.848], ["O", 0.025, 0.6602, 0.9091], ["N", 0.33, 0.1487, 0.639], ["O", 0.0132, 0.1897, 0.6811], ["Al", 0.3862, 0.7017, 0.7595], ["Sn", 0.0237, 0.6187, 0.7555], ["O", 0.3207, 0.1291, 0.9606], ["Sn", 0.2953, 0.2216, 0.9252], ["O", 0.3488, 0.6818, 0.9633], ["Al", 0.3323, 0.0441, 0.7796], ["O", 0.6636, 0.3408, 0.6352], ["Al", 0.6109, 0.5996, 0.7654], ["N", 0.1583, 0.74, 0.7274], ["Al", 0.1348, 0.3974, 0.7465], ["Al", 0.1817, 0.915, 0.7219], ["O", 0.6367, 0.0055, 0.6895], ["Al", 0.1631, 0.7403, 0.8082], ["Sn", 0.666, 0.6851, 0.651], ["O", 0.5122, 0.1405, 0.7938], ["O", 0.5451, 0.0699, 0.8624], ["Sn", 0.6455, 0.2725, 0.8767], ["N", 0.9827, 0.0147, 0.9615], ["O", 0.8319, 0.1857, 0.6341], ["O", 0.17, 0.8328, 0.9611], ["O", 0.3237, 0.3343, 0.6798], ["N", 0.8349, 0.2125, 0.9612], ["N", 0.4937, 0.9939, 0.6376], ["N", 0.233, 0.0278, 0.907], ["Al", 0.3865, 0.5108, 0.9009], ["O", 0.66, 0.9379, 0.805], ["O", 0.9982, 0.7018, 0.7914], ["Sn", 0.0031, 0.8256, 0.6567], ["O", 0.673, 0.6773, 0.7323], ["O", 0.2855, 0.5779, 0.9154], ["O", 0.3628, 0.8787, 0.9166], ["O", 0.2775, 0.5734, 0.7337], ["N", 0.1121, 0.2119, 0.9113], ["O", 0.9466, 0.6492, 0.6825], ["Sn", 0.791, 0.6277, 0.7079], ["Sn", 0.9957, 0.3494, 0.6586], ["N", 0.8152, 0.3387, 0.6789], ["N", 0.4443, 0.4186, 0.9242], ["Sn", 0.1564, 0.1695, 0.6556], ["O", 0.2405, 0.4178, 0.7786], ["O", 0.3488, 0.8279, 0.682], ["N", 0.5258, 0.4148, 0.7723], ["N", 0.3399, 0.6778, 0.6336], ["O", 0.1594, 0.3685, 0.9626], ["N", 0.8274, 0.6593, 0.6351], ["N", 0.6197, 0.5808, 0.8411], ["O", 0.9739, 0.3309, 0.7242], ["O", 0.2682, 0.6822, 0.788], ["O", 0.3499, 0.016, 0.7418], ["Sn", 0.6641, 0.1591, 0.6574], ["Al", 0.1711, 0.6535, 0.6476], ["O", 0.8802, 0.6946, 0.9598], ["Sn", 0.5872, 0.0541, 0.8219], ["N", 0.0532, 0.1196, 0.8515], ["Sn", 0.5209, 0.0408, 0.7199], ["Al", 0.0794, 0.0751, 0.7623], ["O", 0.7315, 0.5487, 0.9027], ["O", 0.8304, 0.0078, 0.7285], ["Al", 0.0263, 0.6829, 0.9448], ["N", 0.6092, 0.2608, 0.9194], ["N", 0.0081, 0.9894, 0.6372], ["O", 0.328, 0.3359, 0.8219]]}, "structure_after_r2scan": {"lattice_angstrom": [[9.567, 5.524, 0.0], [-9.567, 5.524, 0.0], [0.0, 0.0, 47.157]], "sites_fractional": [["Ga", 0.9925, 0.496, 0.5949], ["Ga", 0.1655, 0.8294, 0.5943], ["Ga", 0.9991, 0.9959, 0.5968], ["Ga", 0.1622, 0.3329, 0.5947], ["Ga", 0.3351, 0.6679, 0.5948], ["Ga", 0.3294, 0.1621, 0.5972], ["Ga", 0.4947, 0.4973, 0.5951], ["Ga", 0.6626, 0.8344, 0.5943], ["Ga", 0.4953, 0.9956, 0.5967], ["Ga", 0.6628, 0.3317, 0.5943], ["Ga", 0.8293, 0.6632, 0.5942], ["Ga", 0.8315, 0.1654, 0.5946], ["N", 0.1639, 0.6636, 0.5812], ["N", 0.3302, 0.9976, 0.5821], ["N", 0.165, 0.1649, 0.5821], ["N", 0.3306, 0.4988, 0.581], ["N", 0.4985, 0.835, 0.5804], ["N", 0.4949, 0.3296, 0.582], ["N", 0.6622, 0.6658, 0.5813], ["N", 0.8334, 0.9987, 0.5821], ["N", 0.6621, 0.1637, 0.582], ["N", 0.8272, 0.4962, 0.5804], ["N", 0.9992, 0.8302, 0.5815], ["N", 0.9959, 0.3315, 0.5807], ["Ga", 0.1664, 0.6662, 0.5401], ["Ga", 0.3333, 0.0001, 0.5405], ["Ga", 0.1667, 0.1663, 0.5407], ["Ga", 0.333, 0.5, 0.54], ["Ga", 0.4998, 0.8339, 0.5398], ["Ga", 0.4989, 0.3326, 0.5404], ["Ga", 0.6659, 0.6665, 0.5401], ["Ga", 0.8339, 0.9999, 0.5404], ["Ga", 0.6658, 0.1659, 0.5404], ["Ga", 0.8327, 0.4995, 0.5397], ["Ga", 0.0002, 0.8334, 0.5402], ["Ga", 0.9997, 0.3333, 0.5399], ["N", 0.0, 0.5, 0.5263], ["N", 0.1667, 0.8333, 0.5263], ["N", 0.0, 0.0, 0.5263], ["N", 0.1667, 0.3333, 0.5263], ["N", 0.3333, 0.6667, 0.5263], ["N", 0.3333, 0.1667, 0.5263], ["N", 0.5, 0.5, 0.5263], ["N", 0.6667, 0.8333, 0.5263], ["N", 0.5, 0.0, 0.5263], ["N", 0.6667, 0.3333, 0.5263], ["N", 0.8333, 0.6667, 0.5263], ["N", 0.8333, 0.1667, 0.5263], ["Ga", 0.0, 0.5, 0.4848], ["Ga", 0.1667, 0.8333, 0.4848], ["Ga", 0.0, 0.0, 0.4848], ["Ga", 0.1667, 0.3333, 0.4848], ["Ga", 0.3333, 0.6667, 0.4848], ["Ga", 0.3333, 0.1667, 0.4848], ["Ga", 0.5, 0.5, 0.4848], ["Ga", 0.6667, 0.8333, 0.4848], ["Ga", 0.5, 0.0, 0.4848], ["Ga", 0.6667, 0.3333, 0.4848], ["Ga", 0.8333, 0.6667, 0.4848], ["Ga", 0.8333, 0.1667, 0.4848], ["N", 0.1667, 0.6667, 0.4713], ["N", 0.3333, 1.0, 0.4713], ["N", 0.1667, 0.1667, 0.4713], ["N", 0.3333, 0.5, 0.4713], ["N", 0.5, 0.8333, 0.4713], ["N", 0.5, 0.3333, 0.4713], ["N", 0.6667, 0.6667, 0.4713], ["N", 0.8333, 1.0, 0.4713], ["N", 0.6667, 0.1667, 0.4713], ["N", 0.8333, 0.5, 0.4713], ["N", 0.0, 0.8333, 0.4713], ["N", 1.0, 0.3333, 0.4713], ["Ga", 0.1667, 0.6667, 0.4298], ["Ga", 0.3333, 1.0, 0.4298], ["Ga", 0.1667, 0.1667, 0.4298], ["Ga", 0.3333, 0.5, 0.4298], ["Ga", 0.5, 0.8333, 0.4298], ["Ga", 0.5, 0.3333, 0.4298], ["Ga", 0.6667, 0.6667, 0.4298], ["Ga", 0.8333, 1.0, 0.4298], ["Ga", 0.6667, 0.1667, 0.4298], ["Ga", 0.8333, 0.5, 0.4298], ["Ga", 0.0, 0.8333, 0.4298], ["Ga", 1.0, 0.3333, 0.4298], ["N", 0.0, 0.5, 0.4162], ["N", 0.1667, 0.8333, 0.4162], ["N", 0.0, 0.0, 0.4162], ["N", 0.1667, 0.3333, 0.4162], ["N", 0.3333, 0.6667, 0.4162], ["N", 0.3333, 0.1667, 0.4162], ["N", 0.5, 0.5, 0.4162], ["N", 0.6667, 0.8333, 0.4162], ["N", 0.5, 0.0, 0.4162], ["N", 0.6667, 0.3333, 0.4162], ["N", 0.8333, 0.6667, 0.4162], ["N", 0.8333, 0.1667, 0.4162], ["Ga", 0.0, 0.5, 0.3747], ["Ga", 0.1667, 0.8333, 0.3747], ["Ga", 0.0, 0.0, 0.3747], ["Ga", 0.1667, 0.3333, 0.3747], ["Ga", 0.3333, 0.6667, 0.3747], ["Ga", 0.3333, 0.1667, 0.3747], ["Ga", 0.5, 0.5, 0.3747], ["Ga", 0.6667, 0.8333, 0.3747], ["Ga", 0.5, 0.0, 0.3747], ["Ga", 0.6667, 0.3333, 0.3747], ["Ga", 0.8333, 0.6667, 0.3747], ["Ga", 0.8333, 0.1667, 0.3747], ["N", 0.1667, 0.6667, 0.3611], ["N", 0.3333, 1.0, 0.3611], ["N", 0.1667, 0.1667, 0.3611], ["N", 0.3333, 0.5, 0.3611], ["N", 0.5, 0.8333, 0.3611], ["N", 0.5, 0.3333, 0.3611], ["N", 0.6667, 0.6667, 0.3611], ["N", 0.8333, 1.0, 0.3611], ["N", 0.6667, 0.1667, 0.3611], ["N", 0.8333, 0.5, 0.3611], ["N", 0.0, 0.8333, 0.3611], ["N", 1.0, 0.3333, 0.3611], ["H", 0.3333, 1.0, 0.3395], ["H", 0.1667, 0.1667, 0.3395], ["H", 0.3333, 0.5, 0.3395], ["H", 0.5, 0.8333, 0.3395], ["H", 0.6667, 0.6667, 0.3395], ["H", 0.6667, 0.1667, 0.3395], ["H", 0.8333, 0.5, 0.3395], ["H", 0.0, 0.8333, 0.3395], ["H", 1.0, 0.3333, 0.3395], ["Ga", 0.008, 0.5017, 0.9997], ["Ga", 0.1692, 0.8343, 0.0007], ["Ga", 0.9988, 0.0025, 0.0003], ["Ga", 0.1739, 0.341, 0.0016], ["Ga", 0.3441, 0.6745, 0.0017], ["Ga", 0.3311, 0.1616, 0.9994], ["Ga", 0.5173, 0.4952, 0.9984], ["Ga", 0.6671, 0.8308, 0.9996], ["Ga", 0.4998, 0.0045, 0.0013], ["Ga", 0.665, 0.3462, 0.9991], ["Ga", 0.8413, 0.668, 0.9994], ["Ga", 0.8328, 0.1715, 0.9999], ["N", 0.1727, 0.6687, 0.0141], ["N", 0.3321, 0.9987, 0.0145], ["N", 0.1686, 0.1702, 0.013], ["N", 0.3482, 0.505, 0.0122], ["N", 0.5077, 0.8408, 0.0139], ["N", 0.4933, 0.3257, 0.0149], ["N", 0.6737, 0.6662, 0.013], ["N", 0.8291, 0.0013, 0.0138], ["N", 0.6666, 0.1762, 0.0124], ["N", 0.8411, 0.5024, 0.0127], ["N", 0.0037, 0.8367, 0.0138], ["N", 0.0039, 0.3361, 0.0142], ["Ga", 0.167, 0.667, 0.0553], ["Ga", 0.3328, 0.9999, 0.0555], ["Ga", 0.1672, 0.1669, 0.0548], ["Ga", 0.3361, 0.5005, 0.0547], ["Ga", 0.5017, 0.8348, 0.0554], ["Ga", 0.4985, 0.3321, 0.0555], ["Ga", 0.6676, 0.6664, 0.0548], ["Ga", 0.8324, 0.0001, 0.0549], ["Ga", 0.6669, 0.1687, 0.0546], ["Ga", 0.8346, 0.5004, 0.0547], ["Ga", 0.0004, 0.8338, 0.055], ["Ga", 0.0001, 0.3338, 0.0553], ["N", 0.0, 0.5, 0.0686], ["N", 0.1667, 0.8333, 0.0686], ["N", 0.0, 0.0, 0.0686], ["N", 0.1667, 0.3333, 0.0686], ["N", 0.3333, 0.6667, 0.0686], ["N", 0.3333, 0.1667, 0.0686], ["N", 0.5, 0.5, 0.0686], ["N", 0.6667, 0.8333, 0.0686], ["N", 0.5, 0.0, 0.0686], ["N", 0.6667, 0.3333, 0.0686], ["N", 0.8333, 0.6667, 0.0686], ["N", 0.8333, 0.1667, 0.0686], ["Ga", 0.0, 0.5, 0.1101], ["Ga", 0.1667, 0.8333, 0.1101], ["Ga", 0.0, 0.0, 0.1101], ["Ga", 0.1667, 0.3333, 0.1101], ["Ga", 0.3333, 0.6667, 0.1101], ["Ga", 0.3333, 0.1667, 0.1101], ["Ga", 0.5, 0.5, 0.1101], ["Ga", 0.6667, 0.8333, 0.1101], ["Ga", 0.5, 0.0, 0.1101], ["Ga", 0.6667, 0.3333, 0.1101], ["Ga", 0.8333, 0.6667, 0.1101], ["Ga", 0.8333, 0.1667, 0.1101], ["N", 0.1667, 0.6667, 0.1237], ["N", 0.3333, 1.0, 0.1237], ["N", 0.1667, 0.1667, 0.1237], ["N", 0.3333, 0.5, 0.1237], ["N", 0.5, 0.8333, 0.1237], ["N", 0.5, 0.3333, 0.1237], ["N", 0.6667, 0.6667, 0.1237], ["N", 0.8333, 1.0, 0.1237], ["N", 0.6667, 0.1667, 0.1237], ["N", 0.8333, 0.5, 0.1237], ["N", 0.0, 0.8333, 0.1237], ["N", 1.0, 0.3333, 0.1237], ["Ga", 0.1667, 0.6667, 0.1652], ["Ga", 0.3333, 1.0, 0.1652], ["Ga", 0.1667, 0.1667, 0.1652], ["Ga", 0.3333, 0.5, 0.1652], ["Ga", 0.5, 0.8333, 0.1652], ["Ga", 0.5, 0.3333, 0.1652], ["Ga", 0.6667, 0.6667, 0.1652], ["Ga", 0.8333, 1.0, 0.1652], ["Ga", 0.6667, 0.1667, 0.1652], ["Ga", 0.8333, 0.5, 0.1652], ["Ga", 0.0, 0.8333, 0.1652], ["Ga", 1.0, 0.3333, 0.1652], ["N", 0.0, 0.5, 0.1788], ["N", 0.1667, 0.8333, 0.1788], ["N", 0.0, 0.0, 0.1788], ["N", 0.1667, 0.3333, 0.1788], ["N", 0.3333, 0.6667, 0.1788], ["N", 0.3333, 0.1667, 0.1788], ["N", 0.5, 0.5, 0.1788], ["N", 0.6667, 0.8333, 0.1788], ["N", 0.5, 0.0, 0.1788], ["N", 0.6667, 0.3333, 0.1788], ["N", 0.8333, 0.6667, 0.1788], ["N", 0.8333, 0.1667, 0.1788], ["Ga", 0.0, 0.5, 0.2203], ["Ga", 0.1667, 0.8333, 0.2203], ["Ga", 0.0, 0.0, 0.2203], ["Ga", 0.1667, 0.3333, 0.2203], ["Ga", 0.3333, 0.6667, 0.2203], ["Ga", 0.3333, 0.1667, 0.2203], ["Ga", 0.5, 0.5, 0.2203], ["Ga", 0.6667, 0.8333, 0.2203], ["Ga", 0.5, 0.0, 0.2203], ["Ga", 0.6667, 0.3333, 0.2203], ["Ga", 0.8333, 0.6667, 0.2203], ["Ga", 0.8333, 0.1667, 0.2203], ["N", 0.1667, 0.6667, 0.2339], ["N", 0.3333, 1.0, 0.2339], ["N", 0.1667, 0.1667, 0.2339], ["N", 0.3333, 0.5, 0.2339], ["N", 0.5, 0.8333, 0.2339], ["N", 0.5, 0.3333, 0.2339], ["N", 0.6667, 0.6667, 0.2339], ["N", 0.8333, 1.0, 0.2339], ["N", 0.6667, 0.1667, 0.2339], ["N", 0.8333, 0.5, 0.2339], ["N", 0.0, 0.8333, 0.2339], ["N", 1.0, 0.3333, 0.2339], ["H", 0.3333, 1.0, 0.2555], ["H", 0.1667, 0.1667, 0.2555], ["H", 0.3333, 0.5, 0.2555], ["H", 0.5, 0.8333, 0.2555], ["H", 0.6667, 0.6667, 0.2555], ["H", 0.6667, 0.1667, 0.2555], ["H", 0.8333, 0.5, 0.2555], ["H", 0.0, 0.8333, 0.2555], ["H", 1.0, 0.3333, 0.2555], ["O", 0.074, 0.3419, 0.8271], ["Al", 0.8038, 0.3007, 0.7188], ["O", 0.7696, 0.8572, 0.8451], ["O", 0.5151, 0.6981, 0.6792], ["O", 0.0344, 0.439, 0.7715], ["N", 0.4162, 0.8025, 0.8401], ["Sn", 0.8329, 0.8366, 0.9423], ["Al", 0.2012, 0.5336, 0.9472], ["Sn", 0.6243, 0.7383, 0.814], ["N", 0.1664, 0.5299, 0.6781], ["Al", 0.9613, 0.1474, 0.7164], ["Al", 0.3403, 0.3174, 0.7844], ["Sn", 0.317, 0.9293, 0.8749], ["O", 0.6382, 0.8247, 0.6337], ["O", 0.6581, 0.9637, 0.9203], ["Sn", 0.8077, 0.5856, 0.817], ["Al", 0.1833, 0.291, 0.8442], ["Sn", 0.73, 0.7039, 0.875], ["O", 0.4963, 0.6469, 0.7798], ["Sn", 0.6297, 0.2937, 0.7674], ["Al", 0.8958, 0.5655, 0.8844], ["Al", 0.331, 0.9908, 0.6585], ["Al", 0.2358, 0.6564, 0.7071], ["O", 0.4761, 0.1269, 0.6826], ["N", 0.6427, 0.171, 0.7363], ["Sn", 0.4886, 0.3276, 0.6602], ["Al", 0.6168, 0.4276, 0.9299], ["O", 0.1763, 0.9461, 0.6844], ["N", 0.4361, 0.7095, 0.8387], ["O", 0.5457, 0.6814, 0.8976], ["O", 0.6452, 0.7796, 0.9603], ["O", 0.3238, 0.4139, 0.8682], ["N", 0.155, 0.3338, 0.635], ["N", 0.8724, 0.8544, 0.9014], ["Sn", 0.9955, 0.1868, 0.9435], ["O", 0.0533, 0.9269, 0.7404], ["O", 0.7777, 0.396, 0.8071], ["Al", 0.9137, 0.3734, 0.8323], ["O", 0.7975, 0.7888, 0.6853], ["Sn", 0.0555, 0.0204, 0.8881], ["O", 0.4935, 0.2931, 0.8655], ["O", 0.7994, 0.1764, 0.8281], ["O", 0.9724, 0.0461, 0.7893], ["O", 0.2556, 0.1359, 0.7769], ["Al", 0.1539, 0.4791, 0.8003], ["Al", 0.4911, 0.8293, 0.6552], ["O", 0.0716, 0.5566, 0.8254], ["Sn", 0.8881, 0.0495, 0.8241], ["Al", 0.3146, 0.9698, 0.9412], ["O", 0.6687, 0.49, 0.6793], ["Sn", 0.3227, 0.504, 0.6573], ["O", 0.4821, 0.0075, 0.9621], ["Al", 0.8258, 0.4959, 0.6557], ["O", 0.7422, 0.6799, 0.7889], ["O", 0.0519, 0.5444, 0.9601], ["Sn", 0.6563, 0.1244, 0.9378], ["O", 0.2543, 0.897, 0.8051], ["O", 0.1053, 0.2056, 0.7399], ["O", 0.1753, 0.8176, 0.637], ["O", 0.6313, 0.4432, 0.9687], ["N", 0.8486, 0.398, 0.8674], ["Sn", 0.6564, 0.8336, 0.7109], ["Sn", 0.4814, 0.7809, 0.9267], ["O", 0.4895, 0.8254, 0.7367], ["O", 0.8066, 0.4309, 0.7434], ["O", 0.8939, 0.6746, 0.8555], ["N", 0.4905, 0.4946, 0.6362], ["N", 0.9857, 0.5048, 0.6347], ["Al", 0.4602, 0.4054, 0.8472], ["O", 0.0264, 0.6568, 0.9089], ["N", 0.3309, 0.15, 0.6387], ["O", 0.0127, 0.1811, 0.6811], ["Al", 0.3784, 0.6792, 0.7597], ["Sn", 0.9949, 0.5851, 0.7545], ["O", 0.323, 0.1272, 0.9604], ["Sn", 0.3049, 0.2217, 0.924], ["O", 0.3513, 0.6794, 0.9626], ["Al", 0.3269, 0.024, 0.7792], ["O", 0.6612, 0.3346, 0.6353], ["Al", 0.6007, 0.5832, 0.7636], ["N", 0.138, 0.7155, 0.7285], ["Al", 0.1264, 0.3783, 0.7471], ["Al", 0.1661, 0.893, 0.7219], ["O", 0.6184, 0.9714, 0.6852], ["Al", 0.1548, 0.7195, 0.8067], ["Sn", 0.6624, 0.6711, 0.6527], ["O", 0.5063, 0.1243, 0.7929], ["O", 0.54, 0.0652, 0.865], ["Sn", 0.6473, 0.2666, 0.8767], ["N", 0.9817, 0.0106, 0.9611], ["O", 0.8281, 0.1787, 0.6339], ["O", 0.1732, 0.8316, 0.9606], ["O", 0.324, 0.3312, 0.6804], ["N", 0.8374, 0.2073, 0.9603], ["N", 0.4875, 0.9869, 0.6374], ["N", 0.2433, 0.0284, 0.9065], ["Al", 0.3897, 0.5086, 0.8997], ["O", 0.6855, 0.9349, 0.802], ["O", 0.9872, 0.6782, 0.7909], ["Sn", 0.9974, 0.8202, 0.6564], ["O", 0.631, 0.6585, 0.7303], ["O", 0.2877, 0.5742, 0.9146], ["O", 0.3703, 0.8778, 0.9159], ["O", 0.2665, 0.5534, 0.734], ["N", 0.1161, 0.2057, 0.9108], ["O", 0.952, 0.6463, 0.6795], ["Sn", 0.8106, 0.6419, 0.7127], ["Sn", 0.9917, 0.3426, 0.6593], ["N", 0.81, 0.3246, 0.6798], ["N", 0.4477, 0.421, 0.9249], ["Sn", 0.1576, 0.1681, 0.6558], ["O", 0.2367, 0.3988, 0.7788], ["O", 0.347, 0.8278, 0.6877], ["N", 0.5236, 0.3983, 0.7714], ["N", 0.3354, 0.6779, 0.6348], ["O", 0.1601, 0.367, 0.9623], ["N", 0.8246, 0.6566, 0.6341], ["N", 0.6196, 0.5744, 0.8401], ["O", 0.9645, 0.3082, 0.7247], ["O", 0.2648, 0.6642, 0.7885], ["O", 0.3317, 0.9876, 0.7417], ["Sn", 0.6593, 0.1518, 0.6572], ["Al", 0.1608, 0.6456, 0.6479], ["O", 0.8843, 0.6945, 0.9598], ["Sn", 0.5816, 0.0308, 0.8209], ["N", 0.0555, 0.1077, 0.8514], ["Sn", 0.4896, 0.9995, 0.7166], ["Al", 0.0813, 0.0637, 0.7619], ["O", 0.7354, 0.5466, 0.9029], ["O", 0.8172, 0.9957, 0.727], ["Al", 0.0288, 0.6815, 0.9442], ["N", 0.6088, 0.258, 0.9199], ["N", 0.014, 0.9878, 0.6366], ["O", 0.329, 0.3202, 0.8219]]}, "definitions": "The barrier for holes is the channel's valence edge less the insulator's, and that for electrons is the insulator's conduction edge less the channel's. By our own rule, the glass's valence edge passes over one filled level for every 20 anions, which in oxides usually puts it 0.2 to 0.7 eV under the highest, and with nitrogen can put it further. Its conduction edge passes over up to as many empty levels that are spread over fewer than ten atoms.", "notes_on_the_results": {"known_limit": "Against 12 measured cases on GaN and SiC, ten of this method's conduction edges were within about 0.8 eV, as often high as low. MgO's was about 3 eV too low, and that of an oxide of Al and Ti 1.5 eV too high. So a change in the barrier for electrons between insulators was no better than predicting none. "}, "run_times": ["r²SCAN and HSE06 on the channel's crystal (4 atoms): 11 s on 16 vCPUs (Intel Xeon).", "melt, quench and vibrations of the glass with PET-MAD, 6 runs (121 atoms): 2,800 to 3,407 s each on 4 vCPUs (AMD EPYC).", "r²SCAN relaxation of the glass in the DFT code, 6 runs (121 atoms): 227 to 427 s each on 16 vCPUs (AMD EPYC).", "levels of the glass in the DFT code, once with HSE06 and twice with dielectric-dependent PBE0, 6 runs (121 atoms): 263 to 874 s each on 16 vCPUs (AMD EPYC, Intel Xeon).", "melt and quench of the insulator on the channel with PET-MAD, 10 runs (302 atoms): 871 to 1,861 s each on 16 vCPUs (AMD EPYC, Intel Xeon).", "r²SCAN relaxation of the stack in the DFT code, 10 runs (392 atoms): 388 to 1,066 s each on 16 vCPUs (AMD EPYC, Intel Xeon)."]}